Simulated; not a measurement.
{"formula": "CoIr5Al6", "space_group": "Cmmm", "property": "electric field gradients and quadrupole couplings", "method": {"name": "r²SCAN", "program": "our DFT code", "known_error": "In our tests on 74 crystals, none a known magnet or with a U, 83 quadrupole couplings lay typically 10% from the measured ones, but small ones can be far off, and in four salts with nearly degenerate d orbitals Fe's Mössbauer splittings were mostly 1.6 to 3 times too large."}, "notes": ["The gradients are for atoms at rest. Vzz is the tensor's principal value of largest size. A coupling is the size of eQVzz/h, for the isotope's tabulated quadrupole moment Q (Stone, IAEA, INDC(NDS)-0833, 2021). A site's number counts its element's sites in the structure's order. The gradients are calculated with harder PAW data than usual, which can change the gradients at elements other than Ir by about a tenth.", "Spin–orbit coupling is left out, which can move the gradients at and beside Ir. In our tests it moved some heavy elements' by next to nothing, and Bi's in Bi₂Se₃ by over half.", "The gradients are those of the magnetic state, whose order, uneven filling of the orbitals or slight distortion can give a site a gradient or an asymmetry that the structure's symmetry forbids. Where it makes a site's atoms differ, the largest is given. An NQR line leaves out the hyperfine field of that order, which would split it.", "The remaining notes are on the crystal's structure and ground state.", "r²SCAN can give a metal moments that are too large, or that the real one lacks, and can choose the wrong order."], "caution": "Some of these results are doubtful; see the notes after them.", "structure": {"cell": {"a": 4.214, "b": 12.644, "c": 5.928}, "sites": [["Co", "2a", 0, 0, 0], ["Ir", "2d", 0, 0, 0.5], ["Ir", "4i", 0, 0.3339, 0], ["Ir", "4j", 0, 0.3329, 0.5], ["Al", "4l", 0, 0.5, 0.2417], ["Al", "8n", 0, 0.1636, 0.2452]], "relaxed_in": "r²SCAN", "starting_structure": "a calculated one from the Alexandria database"}, "values": {"sites": {"Co": {"Vzz_1e21_V_per_m2": -0.36, "asymmetry": 0.72, "isotope": "59Co", "quadrupole_coupling_size_MHz": 3.66, "highest_NQR_line_MHz": 0.742}, "Al1": {"Vzz_1e21_V_per_m2": -0.63, "asymmetry": 0.91, "isotope": "27Al", "quadrupole_coupling_size_MHz": 2.24, "highest_NQR_line_MHz": 0.602}, "Al2": {"Vzz_1e21_V_per_m2": 0.56, "asymmetry": 0.08, "isotope": "27Al", "quadrupole_coupling_size_MHz": 1.97, "highest_NQR_line_MHz": 0.589}}}, "ground_state": {"method": "r²SCAN", "program": "our DFT code", "energy_above_hull_meV_per_atom": 0, "magnetic_order": "ferromagnetic"}, "notes_on_the_results": {"notes": ["At Ir1, a coarser mesh of k-points changes the gradient by 8%.", "At Ir2, a coarser mesh of k-points changes the gradient by 7%.", "At Ir3, a coarser mesh of k-points changes the gradient by 23%.", "By Löwdin's projections, Ir1's d orbitals hold 8.21 electrons, and dxy + dx²−y² − (dxz + dyz)/2 − dz² is −0.05, with z along the axis of Vzz; Ir2's d orbitals hold 8.22 electrons, and dxy + dx²−y² − (dxz + dyz)/2 − dz² is +0.03, with z along the axis of Vzz; Ir3's d orbitals hold 8.18 electrons, and dxy + dx²−y² − (dxz + dyz)/2 − dz² is +0.01, with z along the axis of Vzz. These counts move charge from anions to cations, so they compare only between sites with like neighbours, and to about 0.03 electron. A positive imbalance makes Vzz more positive, but uneven p orbitals, which aren't counted, often outweigh it.", "The gradient at Ir1, Ir2 and Ir3 is less sure than the known error says. In our repeats of gradients over 0.3 × 10²¹ V/m² that passed our other checks, our DFT code's and VASP's sizes differed by over a quarter at 17 of 48 sites of Ni and 12 of 44 of Ir, against 4% of all others.", "At Co, Al1 and Al2, a coarser mesh of k-points may change the gradient by up to a quarter, or by 0.04 × 10²¹ V/m² where it is small.", "Where the asymmetry is near 1, Vzz's sign and axis say little."]}, "run_times": {"this_property": ["Our DFT code, r²SCAN single point with electric field gradients, 2 runs (12 atoms, spin-polarised, 800 eV cutoff): 87 s (540 k-points) and 3.7 min (1,200 k-points) on 16 vCPUs (AMD EPYC).", "Our DFT code, r²SCAN single point (12 atoms, 560 k-points, spin-polarised): 44 s on 16 vCPUs (AMD EPYC).", "Together these used 94 vCPU-minutes."]}}